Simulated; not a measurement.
{"formula": "MgCr4O8", "space_group": "R-3m", "property": "relaxed structure and formation energy", "method": {"name": "r²SCAN+U (U = 1 eV on Cr)", "program": "dft", "known_error": "On oxides and halides with a U in our tests, it missed measured formation enthalpies by 0.03 eV per atom and volumes by 1% on average. Its competing phases and elements may have used any of our builds. Put on one zero, their energies agreed within 0.13 meV per atom in nine of ten, but about one magnetic run in fifty ended in another state."}, "notes": ["A learned potential took the relaxation's first steps, and DFT finished it. No distortion of lower symmetry was looked for, except any that an order of spins or orbitals brings, so the crystal may be unstable against one.", "The hull is built from a list of measured and predicted phases of these elements, in the same method. Most of those were relaxed by a learned potential and then loosely by DFT, which in a few left the potential's cell as it was.", "The energies of the metals with a U, and of O₂, F₂ and Cl₂, each have a shift that is fitted to measured formation enthalpies.", "A label such as Cr1 counts that element's sites, in the structure's order.", "The formation energy is relative to hcp Mg, Cr's fitted energy and O₂'s fitted energy.", "r²SCAN+U can choose the wrong magnetic order, or give one to a crystal that really has none."], "caution": "Some of these results are doubtful; see the notes after them.", "structure": {"cell": {"a": 5.854, "c": 29.025}, "sites": [["Mg", "6c", 0, 0, 0.0635], ["Cr", "6c", 0, 0, 0.25], ["Cr", "9d", 0.5, 0, 0.5], ["Cr", "9e", 0.5, 0, 0], ["O", "6c", 0, 0, 0.1304], ["O", "6c", 0, 0, 0.3637], ["O", "18h", 0.1417, 0.8583, 0.2032], ["O", "18h", 0.1524, 0.8476, 0.7065]], "relaxed_in": "r²SCAN+U (U = 1 eV on Cr)", "before_relaxation": {"source": "a calculated one from the Open Quantum Materials Database", "space_group": "R-3m", "cell": {"a": 5.865, "c": 29.137}, "sites": [["Mg", "6c", 0, 0, 0.0633], ["Cr", "6c", 0, 0, 0.2497], ["Cr", "9d", 0.5, 0, 0.5], ["Cr", "9e", 0.5, 0, 0], ["O", "6c", 0, 0, 0.13], ["O", "6c", 0, 0, 0.3651], ["O", "18h", 0.1452, 0.8548, 0.203], ["O", "18h", 0.1529, 0.8471, 0.7068]]}}, "values": {"formation_energy_eV_per_atom": -2.272, "energy_above_hull_meV_per_atom": 98, "band_gap_eV": 0.0, "states_at_fermi_level_per_eV_per_atom": 0.14, "unenhanced_sommerfeld_coefficient_mJ_per_K2_per_mol_of_atoms": 0.32, "density_g_per_cm3": 4.17, "volume_Å3_per_atom": 11.04, "magnetic_order": "ferrimagnetic", "kind_of_order_is_decided_in_this_method": false, "net_moment_μB_per_formula_unit": 2.08, "dimensions_of_bonding": 3, "is_polar": false, "nearest_neighbours_Å": {"Cr–O": 1.9, "Mg–O": 1.94}, "neighbours": {"Mg": "4 O (1 at 1.94 and 3 at 1.96 Å) [MgO₄ tetrahedron]", "Cr1 and Cr3": "6 O at 1.91 to 1.99 Å [CrO₆ octahedron, angles 78 to 99°]", "Cr2": "6 O (4 at 1.90 and 2 at 1.99 Å) [CrO₆ octahedron, angles 82 to 98°]", "O1 and O4": "1 Mg at 1.94 to 1.96 Å and 3 Cr at 1.99 Å", "O2 and O3": "3 Cr at 1.90 to 1.98 Å"}, "shortest_distances_of_other_pairs_Å": {"Cr–Cr": 2.93, "Mg–Cr": 3.43, "Mg–Mg": 3.69}, "lowest_mixture_of_other_formulas": [{"formula": "MgCr2O4", "space_group": "Fd-3m", "share_of_atoms": 0.538, "formation_energy_eV_per_atom": -2.621, "structure_is_from": "the Materials Project"}, {"formula": "CrO2", "space_group": "P4_2/mnm", "share_of_atoms": 0.462, "formation_energy_eV_per_atom": -2.077, "structure_is_from": "the Materials Project"}], "energy_above_that_mixture_meV_per_atom": 98}, "notes_on_the_results": {"notes": ["The states at the Fermi level are averaged over about 0.1 eV. Its bands overlap so little that this average may be what gives it most of them, so they and the Sommerfeld coefficient are only rough.", "Through its 4 O, Mg shares corners with 12 Cr. Through its 6 O, Cr1 shares edges with 6 Cr, and corners with 3 Mg. Through its 6 O, Cr2 shares edges with 6 Cr, and corners with 2 Mg. Through its 6 O, Cr3 shares edges with 6 Cr, and corners with 4 Mg.", "Another structure of this formula, one from the Materials Project in space group F-43m, lies 7 meV per atom above the crystal.", "The magnetic order is undecided, since the lowest states are too close to rank with confidence.", "Occupations of the d shells' natural orbitals, out of 1 for each spin, with U = 1 eV on Cr: Cr1, majority 0.97 × 2, 0.93, 0.32 × 2 and minority 0.25 × 2, 0.10, 0.09 × 2; Cr2, majority 0.98, 0.96, 0.53, 0.43, 0.35 and minority 0.31, 0.29, 0.16, 0.11 × 2; Cr3, majority 0.98, 0.97, 0.81, 0.35, 0.33 and minority 0.28, 0.25, 0.11, 0.10, 0.09.", "The electrons with a U may settle in several states, and this is the lowest that a search found in this cell.", "It has no gap, as the valence and conduction bands overlap, by at least 0.18 eV.", "The crystal comes out as a metal with its U, which suits insulators: a U favours moments, and an order of charges or orbitals that would open a gap can be missed."]}, "run_times": {"relaxation_and_ground_state": ["The learned potential PET-OMat, first guess at the structure, which DFT may not use (26 atoms): 11 s on 4 vCPUs (AMD EPYC).", "r²SCAN+U single point, 15 runs (26 atoms): from 12 s (25 k-points, spin-polarised, light settings) to 55 s (32 k-points, spin-polarised) on 4 vCPUs (AMD EPYC), summing to 7.0 min.", "r²SCAN+U single point, 46 runs (spin-polarised): from 9 s (26 atoms, 108 k-points, light settings) to 71 s (26 atoms, 288 k-points) on 16 vCPUs, summing to 21 min.", "r²SCAN+U search for the lowest filling of the orbitals, 2 runs (26 atoms, 16 k-points, spin-polarised, light settings): 19 to 75 s each on 4 vCPUs (AMD EPYC).", "r²SCAN+U relaxation, 12 runs (spin-polarised): from 30 s (26 atoms, 196 k-points, 6 steps) to 5.7 min (52 atoms, 100 k-points, 10 steps) on 16 vCPUs (AMD EPYC), summing to 21 min.", "r²SCAN+U single point with band energies, 3 runs (26 atoms, 338 k-points, spin-polarised): from 24 s (bands at 98 k-points) to 30 s (bands at 7 k-points) on 16 vCPUs (AMD EPYC), summing to 78 s.", "Together these used 12 vCPU-hours."]}}